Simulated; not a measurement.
{"formula": "C4H6O6", "space_group": "P-1", "property": "orbital make-up of the electronic states", "method": {"name": "r²SCAN+rVV10, with Löwdin's projections of the states", "program": "our DFT code", "known_error": "In our tests on 61 crystals, our DFT code and VASP agreed within 0.05 eV on a centre and 1 point on a share nine times in ten, but another choice of orbitals often changes a share by 10 to 60% of itself, and typically moves a centre by 0.1 eV, or by 0.3 for an early metal's d and 0.7 for a metal's p."}, "notes": ["Our DFT code projects the states on free atoms' orbitals, made orthogonal by Löwdin's method, and our own script averages over energy, so counts and shares are approximate.", "A shell's centre is the mean energy of the middle 80% of its filled states, over all its element's atoms, and its marks are the means around their 10% and 90% points. Its count includes its share of the bonds, so a formally empty shell has one too.", "What a shell has below the lowest energy that is counted, as in the 2s bands of N, O and F, is left out, so its count can be short.", "Energies are from the valence-band top, and states are counted down to −12 eV. A shell may have gaps between its marks, so its centre is a mean and needn't be a level. Weight in a distant band can pull a mark far out, and the centre too.", "The shares of the highest filled and the lowest empty state are means over any states that are degenerate with them. Those within 0.3 eV can differ, since a flatter band nearby can outweigh that state.", "The rest of the states lies in shells that aren't named, such as most elements' outer s, or in no orbital, as between the atoms.", "The remaining notes are on the crystal's structure and ground state.", "In a crystal of molecules, the gap in r²SCAN+rVV10 was typically 35 to 45% narrower than by G₀W₀ in our tests."], "structure": {"cell": {"a": 4.773, "b": 6.306, "c": 9.016, "alpha": 75.2, "beta": 89.53, "gamma": 78.42}, "sites": [["C", "2i", 0.0582, 0.2965, 0.3068], ["C", "2i", 0.0678, 0.8147, 0.8048], ["C", "2i", 0.1758, 0.1017, 0.1028], ["C", "2i", 0.1824, 0.6071, 0.6037], ["H", "2i", 0.0888, 0.5766, 0.1553], ["H", "2i", 0.1421, 0.9617, 0.7354], ["H", "2i", 0.2053, 0.1642, 0.3889], ["H", "2i", 0.4542, 0.6251, 0.8559], ["H", "2i", 0.4667, 0.693, 0.4615], ["H", "2i", 0.4599, 0.1034, 0.8749], ["O", "2i", 0.1826, 0.1771, 0.9631], ["O", "2i", 0.213, 0.4566, 0.2319], ["O", "2i", 0.2545, 0.4058, 0.615], ["O", "2i", 0.2785, 0.6662, 0.9083], ["O", "2i", 0.3024, 0.7618, 0.5177], ["O", "2i", 0.3748, 0.9476, 0.1874]], "relaxed_in": "r²SCAN+rVV10", "starting_structure": "a measured one from the Crystallography Open Database"}, "values": {"filled_shells": {"C 2p": {"electrons_per_atom": 2.1, "centre_eV": -5.69, "lower_mark_eV": -8.5, "upper_mark_eV": -1.7}, "H 1s": {"electrons_per_atom": 0.5, "centre_eV": -6.28, "lower_mark_eV": -9.6, "upper_mark_eV": -1.8}, "O 2p": {"electrons_per_atom": 4.6, "centre_eV": -3.75, "lower_mark_eV": -8.2, "upper_mark_eV": -0.9}}, "shares_within_0.3_eV_of_the_valence_band_top_percent": {"O 2p": 76, "C 2p": 17, "H 1s": 4, "the rest": 3}, "shares_within_0.3_eV_of_the_conduction_band_bottom_percent": {"C 2p": 56, "O 2p": 33, "H 1s": 4, "the rest": 7}, "shares_of_the_highest_filled_state_percent": {"O 2p": 76, "C 2p": 17, "H 1s": 4, "the rest": 3}, "shares_of_the_lowest_empty_state_percent": {"C 2p": 57, "O 2p": 31, "H 1s": 4, "the rest": 7}}, "ground_state": {"method": "r²SCAN+rVV10", "program": "our DFT code", "energy_above_hull_meV_per_atom": 125, "magnetic_order": "none"}, "notes_on_the_results": {"notes": ["The remaining notes are on the crystal's structure and ground state.", "Its volume ends 7% smaller than in the measured structure from which it began. The calculation leaves out thermal and zero-point expansion."]}, "run_times": {"this_property": ["Our DFT code, r²SCAN+rVV10 single point with density of states (32 atoms, 90 k-points, 840-point k-mesh for the density of states): 48 s on 16 vCPUs (AMD EPYC)."]}}